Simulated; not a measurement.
{"formula": "Ti2V3Co", "space_group": "R-3m", "property": "relaxed structure and formation energy", "method": {"name": "r²SCAN", "program": "dft", "known_error": "On alloys and other crystals with few anions or none in our tests, it missed measured formation enthalpies by 0.05 eV per atom and volumes by 1.5% on average. Its competing phases and elements may have used any of our builds. Put on one zero, their energies agreed within 0.13 meV per atom in nine of ten, but about one magnetic run in fifty ended in another state."}, "notes": ["A learned potential took the relaxation's first steps, and DFT finished it. No distortion of lower symmetry was looked for, except any that an order of spins or orbitals brings, so the crystal may be unstable against one.", "The hull is built from a list of measured and predicted phases of these elements, in the same method. Most of those were relaxed by a learned potential and then loosely by DFT, which in a few left the potential's cell as it was.", "In our tests the cohesive energies of 22 transition metals missed by 0.4 eV per atom on average, and a compound carries its elements' errors in proportion.", "The states at the Fermi level are averaged over about 0.1 eV.", "The formation energy is relative to ω-Ti (lower in r²SCAN than its usual form), bcc V and ferromagnetic fcc Co (lower in r²SCAN than its usual form).", "Our list of phases has no other structure of this formula, so none was compared.", "r²SCAN puts the magnetic metals Cr, Fe and Co too low in energy beside many of their compounds, so one that has been made can seem unstable, most of all where that element is among its competing phases. In our tests, the formation energies of CoSb, Co₂P, Zr₂Co, HfCo₂, FeGe, FeSi and Cr₃Si lay about 0.1 to 0.2 eV per atom above measured ones, but those of Pt's alloys with Cr or Fe (CrPt₃, FePt, FePt₃ and Fe₃Pt) lay about as far below."], "values": {"formation_energy_eV_per_atom": -0.125, "energy_above_hull_meV_per_atom": 19, "cohesive_energy_eV_per_atom": 4.81, "band_gap_eV": 0.0, "states_at_fermi_level_per_eV_per_atom": 0.49, "unenhanced_sommerfeld_coefficient_mJ_per_K2_per_mol_of_atoms": 1.16, "density_g_per_cm3": 6.07, "volume_Å3_per_atom": 14.02, "magnetic_order": "none", "dimensions_of_bonding": 3, "is_polar": false, "nearest_neighbours_Å": {"V–Co": 2.44, "Ti–V": 2.85}, "neighbours": {"Ti": "9 V (3 at 2.85 and 6 at 2.89 Å), 3 Co at 2.90 Å and 4 Ti (1 at 2.98 and 3 at 3.02 Å)", "V": "2 Co at 2.44 Å, 4 V at 2.48 Å and 6 Ti (2 at 2.85 and 4 at 2.89 Å) [icosahedron]", "Co": "6 V at 2.44 Å and 6 Ti at 2.90 Å [icosahedron]"}, "lowest_mixture_of_other_formulas": [{"formula": "TiV2", "space_group": "I4/mmm", "share_of_atoms": 0.5, "formation_energy_eV_per_atom": -0.016, "structure_is_from": "Alexandria"}, {"formula": "TiCo", "space_group": "Pm-3m", "share_of_atoms": 0.333, "formation_energy_eV_per_atom": -0.408, "structure_is_from": "the Materials Project"}, {"formula": "V", "share_of_atoms": 0.167}], "energy_above_that_mixture_meV_per_atom": 19}, "structure": {"cell": {"a": 4.955, "c": 11.865}, "sites": [["Ti", "6c", 0, 0, 0.3745], ["V", "9d", 0.5, 0, 0.5], ["Co", "3a", 0, 0, 0]], "relaxed_in": "r²SCAN", "before_relaxation": {"source": "a guess, made by putting other elements into a known structure and scaling its cell", "space_group": "R-3m", "cell": {"a": 4.925, "c": 12.043}, "sites": [["Ti", "6c", 0, 0, 0.3743], ["V", "9d", 0.5, 0, 0.5], ["Co", "3a", 0, 0, 0]]}}, "notes_on_the_results": {"notes": ["No lower state came from starting with parallel or opposed spins."]}, "run_times": {"relaxation_and_ground_state": ["The learned potential PET-OMat, first guess at the structure, which DFT may not use (6 atoms): 10 s on 4 vCPUs (AMD EPYC).", "r²SCAN single point, 9 runs: from 8 s (6 atoms, 8×8×8 k-mesh, light settings) to 30 s (12 atoms, 256 k-points, spin-polarised, light settings) on 4 vCPUs (AMD EPYC), summing to 2.6 min.", "r²SCAN single point, 5 runs (12 atoms, 256 k-points, spin-polarised, light settings): 14 to 25 s each on 16 vCPUs (AMD EPYC), summing to 95 s.", "r²SCAN relaxation (6 atoms, 8×8×8 k-mesh, 5 steps): 15 s on 4 vCPUs (AMD EPYC).", "r²SCAN single point with band energies (6 atoms, 8×8×8 k-mesh, bands at 278 k-points): 17 s on 4 vCPUs (AMD EPYC).", "Together these used 39 vCPU-minutes."]}}